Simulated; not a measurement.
{"formula": "K2CdNiF6", "space_group": "Fm-3m", "property": "altermagnetism and spin splitting", "method": {"name": "r²SCAN+U (U = 2.4 eV on Ni)", "program": "dft", "known_error": "Its classing of a given order agreed with a second analysis for all 137 antiferromagnets in our tests, so it is as sure as the calculated order and structure."}, "notes": ["The remaining notes are on the crystal's structure and ground state.", "In our tests on five chlorides and bromides, the gap in r²SCAN with a U was up to 1.5 eV too narrow. We have tested no fluoride, whose gap may be several eV too narrow.", "r²SCAN+U can choose the wrong magnetic order, or give one to a crystal that really has none."], "caution": "The crystal's structure or ground state is in some doubt; see the notes after the results.", "values": {"is_altermagnet": false, "largest_spin_moment_within_a_sphere_μB": 1.74}, "structure": {"cell": {"a": 8.383}, "sites": [["K", "8c", 0.25, 0.25, 0.25], ["Cd", "4a", 0, 0, 0], ["Ni", "4b", 0.5, 0.5, 0.5], ["F", "24e", 0.2618, 0, 0]], "relaxed_in": "r²SCAN+U (U = 2.4 eV on Ni)", "starting_structure": "a guess, made by putting other elements into a known structure and scaling its cell"}, "ground_state": {"method": "r²SCAN+U", "program": "dft", "energy_above_hull_meV_per_atom": 13, "magnetic_order": "antiferromagnetic"}, "notes_on_the_results": {"notes": ["In the calculated order, spins are opposed in 2/3 of the Ni–Ni pairs at 5.93 Å and in none at 8.38 Å. The real crystal's pattern can be another.", "It isn't an altermagnet, since a translation takes one spin's atoms to the other's, which makes the two spins' bands the same at every k-point. None of the orders that were searched is one.", "The remaining notes are on the crystal's structure and ground state.", "In rougher runs, whose k-points may differ, another magnetic order lies only 1.1 meV per Ni above the one that is given, and has a gap in r²SCAN+U that is about 0.3 eV wider."]}}